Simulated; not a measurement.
{"material": "GaN/Al₀.₂₅Ga₀.₇₅N on GaN(0001)", "family": "junctions of wurtzite nitrides and oxides", "design": {"substrate": "GaN", "face": "0001", "first": "GaN", "second": "Al0.25Ga0.75N"}, "junction": "GaN/Al₀.₂₅Ga₀.₇₅N on GaN(0001)", "substrate": "GaN", "face": "0001", "method": "VASP. Each layer is strained to the substrate's lattice and relaxed in r²SCAN+rVV10. Its band edges are HSE06's, plus the shift that spin–orbit coupling gives the valence edge in r²SCAN. A superlattice of the two, relaxed in r²SCAN, lines them up. An alloy's conduction edge is the centre of its lowest unfolded valley.", "check_against_measurements": {"summary": "Against ten measured wurtzite junctions, all with GaN or ZnO as one side, changes in the barrier for holes were worse than predicting none. That comes from ScAlN on GaN, which missed a second-hand value (Jin et al., 2020, as quoted by Lonergan et al., 2026) by 0.79 eV. Our DFT code gives the same barrier within 0.01, and the cause is unchecked. Scandium was left out of these rules after that was seen. The other nine missed by 0.07 on average, where their measured barriers average only 0.11 and none is over 0.25, so they miss the bar too. Of four barriers for electrons, two came out at about half the measured value, and one at over twice it. Larger barriers are unchecked, and the gaps weren't scored.", "properties": {"barrier for electrons": {"bar": "missed, with only four measured junctions against the six needed, which were 0.18 eV off on barriers that average 0.33", "least_change_taken_as_resolved": "0.35 eV"}, "barrier for holes": {"bar": "missed, with an error in a change of 0.25 eV, or 0.09 without one junction with scandium, where predicting no change has 0.17 and the bar is half of that", "least_change_taken_as_resolved": "0.35 eV"}}, "failed": {"barrier for holes, counting one junction with scandium, which was then left out of the family": "an error in a change of 0.25 eV, against a bar of 0.09 and 0.17 for predicting no change"}}, "limits": "The atoms are at rest and the interfaces abrupt. Each layer is taken as coherent and uniform, whether or not it could be grown so. This method's gaps are mostly too small, by up to about 0.3 eV in cubic III–V compounds, 0.5 in cubic II–VI ones and 0.9 in ZnO, so it can close a narrow gap that is really open. On this polar face the layers' polarisation gives them fields. The barriers are the steps at the interfaces, without those. An alloy's small cell can split its top valence bands without any strain, which lifts its valence edge. The small cell also mixes the valleys, so the conduction edge can lie 0.3 eV above the cell's lowest level, and is then uncertain by about 0.1. The line-up is the mean over two cuts of the alloy's cell, of which the first is shown.", "definition": "A barrier is the step in energy that a carrier meets in passing from the first layer into the second, as the mean of the superlattice's two interfaces. For electrons it is the second layer's conduction edge less the first's, and for holes the first layer's valence edge less the second's.", "barriers_eV": {"HSE06": {"electrons": 0.278, "holes": 0.181}, "HSE06 with spin–orbit coupling": {"electrons": 0.278, "holes": 0.182}}, "alignment_as_calculated": "of type I, with both carriers in the first layer, though its smaller barrier is near enough to zero for the method's error to change the type", "fields_along_0001_in_the_superlattices_layers_MV_per_cm": [-1.1, 1.0], "first_layer": {"material": "GaN", "cell": "four atoms", "unstrained_a_by_Vegards_law_A": 3.182, "mean_strain_in_plane_percent": 0.0, "strain_along_growth_axis_percent": -0.0, "mean_tensile_stress_in_plane_GPa": 0.0, "mean_bond_lengths_A": {"Ga–N": 1.947}, "band_gap_eV": {"HSE06": 3.224, "HSE06 with spin–orbit coupling": 3.223}, "HSE06_valleys_above_conduction_edge_eV": {"Γ": [-0.0], "U": [2.18, 2.18, 2.18], "K": [3.11], "M": [3.15, 3.15, 3.15]}, "r2SCAN_splitting_of_top_two_valence_bands_eV": 0.004, "structure_before_relaxing": {"cell_A": [[3.182, 0.0, 0.0], [-1.591, 2.756, 0.0], [0.0, 0.0, 5.181]], "symbols": ["Ga", "N", "Ga", "N"], "positions_A": [[0.0, 1.837, 1.295], [0.0, 1.837, 3.238], [1.591, 0.919, 3.886], [1.591, 0.919, 0.648]]}, "structure_after_relaxing": {"cell_A": [[3.182, 0.0, 0.0], [-1.591, 2.756, 0.0], [0.0, 0.0, 5.181]], "symbols": ["Ga", "N", "Ga", "N"], "positions_A": [[0.0, 1.837, 1.291], [0.0, 1.837, 3.243], [1.591, 0.919, 3.881], [1.591, 0.919, 0.652]]}}, "second_layer": {"material": "Al0.25Ga0.75N", "cell": "one special quasirandom structure of 32 atoms", "unstrained_a_by_Vegards_law_A": 3.162, "mean_strain_in_plane_percent": 0.63, "strain_along_growth_axis_percent": -0.18, "mean_tensile_stress_in_plane_GPa": 3.1, "mean_bond_lengths_A": {"Al–N": 1.901, "Ga–N": 1.952}, "band_gap_eV": {"HSE06": 3.684, "HSE06 with spin–orbit coupling": 3.683}, "HSE06_valleys_above_conduction_edge_eV": {"Γ": [0.0], "U": [1.89, 1.89, 1.88], "K": [2.65], "M": [2.69, 2.66, 2.66]}, "r2SCAN_splitting_of_top_two_valence_bands_by_strain_and_the_cells_low_symmetry_eV": 0.035, "structure_before_relaxing": {"cell_A": [[6.364, 0.0, 0.0], [-3.182, 5.511, 0.0], [0.0, 0.0, 10.217]], "symbols": ["Al", "N", "Ga", "N", "Ga", "N", "Ga", "N", "Ga", "N", "Al", "N", "Ga", "N", "Ga", "N", "Ga", "N", "Ga", "N", "Al", "N", "Ga", "N", "Ga", "N", "Ga", "N", "Al", "N", "Ga", "N"], "positions_A": [[0.0, 1.837, 1.277], [0.0, 1.837, 3.193], [1.591, 0.919, 3.831], [1.591, 0.919, 0.639], [0.0, 1.837, 6.386], [0.0, 1.837, 8.302], [1.591, 0.919, 8.94], [1.591, 0.919, 5.747], [-1.591, 4.593, 1.277], [-1.591, 4.593, 3.193], [0.0, 3.674, 3.831], [0.0, 3.674, 0.639], [-1.591, 4.593, 6.386], [-1.591, 4.593, 8.302], [0.0, 3.674, 8.94], [0.0, 3.674, 5.747], [3.182, 1.837, 1.277], [3.182, 1.837, 3.193], [4.773, 0.919, 3.831], [4.773, 0.919, 0.639], [3.182, 1.837, 6.386], [3.182, 1.837, 8.302], [4.773, 0.919, 8.94], [4.773, 0.919, 5.747], [1.591, 4.593, 1.277], [1.591, 4.593, 3.193], [3.182, 3.674, 3.831], [3.182, 3.674, 0.639], [1.591, 4.593, 6.386], [1.591, 4.593, 8.302], [3.182, 3.674, 8.94], [3.182, 3.674, 5.747]]}, "structure_after_relaxing": {"cell_A": [[6.364, 0.0, 0.0], [-3.182, 5.511, 0.0], [0.0, 0.0, 10.238]], "symbols": ["Al", "N", "Ga", "N", "Ga", "N", "Ga", "N", "Ga", "N", "Al", "N", "Ga", "N", "Ga", "N", "Ga", "N", "Ga", "N", "Al", "N", "Ga", "N", "Ga", "N", "Ga", "N", "Al", "N", "Ga", "N"], "positions_A": [[-0.002, 1.839, 1.278], [-0.004, 1.877, 3.183], [1.586, 0.923, 3.83], [1.555, 0.938, 0.673], [0.0, 1.843, 6.38], [-0.0, 1.839, 8.323], [1.593, 0.923, 8.95], [1.625, 0.94, 5.781], [-1.59, 4.59, 1.278], [-1.56, 4.571, 3.239], [0.001, 3.669, 3.828], [0.002, 3.634, 0.667], [-1.582, 4.59, 6.378], [-1.586, 4.593, 8.329], [0.007, 3.675, 8.951], [0.037, 3.692, 5.725], [3.183, 1.837, 1.269], [3.184, 1.839, 3.212], [4.776, 0.92, 3.839], [4.809, 0.936, 0.664], [3.184, 1.836, 6.385], [3.182, 1.833, 8.281], [4.771, 0.915, 8.94], [4.74, 0.9, 5.8], [1.589, 4.593, 1.28], [1.558, 4.574, 3.233], [3.179, 3.674, 3.85], [3.179, 3.676, 0.641], [1.586, 4.591, 6.372], [1.585, 4.593, 8.271], [3.175, 3.673, 8.927], [3.148, 3.654, 5.81]]}}, "superlattice_before_relaxing": {"cell_A": [[6.364, 0.0, 0.0], [-3.182, 5.511, 0.0], [0.0, 0.0, 30.899]], "symbols": ["Ga", "N", "Ga", "N", "Ga", "N", "Ga", "N", "Ga", "N", "Ga", "N", "Ga", "N", "Ga", "N", "Ga", "N", "Ga", "N", "Ga", "N", "Ga", "N", "Ga", "N", "Ga", "N", "Ga", "N", "Ga", "N", "Ga", "N", "Ga", "N", "Ga", "N", "Ga", "N", "Ga", "N", "Ga", "N", "Ga", "N", "Ga", "N", "Al", "N", "Ga", "N", "Ga", "N", "Ga", "N", "Ga", "N", "Al", "N", "Ga", "N", "Ga", "N", "Ga", "N", "Ga", "N", "Al", "N", "Ga", "N", "Ga", "N", "Ga", "N", "Al", "N", "Ga", "N", "Al", "N", "Ga", "N", "Ga", "N", "Al", "N", "Ga", "N", "Ga", "N", "Ga", "N", "Ga", "N"], "positions_A": [[0.0, 1.837, 1.291], [-0.0, 1.837, 3.243], [1.591, 0.919, 3.881], [1.591, 0.919, 0.652], [0.0, 1.837, 6.471], [-0.0, 1.837, 8.423], [1.591, 0.919, 9.062], [1.591, 0.919, 5.833], [0.0, 1.837, 11.652], [-0.0, 1.837, 13.604], [1.591, 0.919, 14.243], [1.591, 0.919, 11.014], [-1.591, 4.593, 1.291], [-1.591, 4.593, 3.243], [-0.0, 3.674, 3.881], [0.0, 3.674, 0.652], [-1.591, 4.593, 6.471], [-1.591, 4.593, 8.423], [-0.0, 3.674, 9.062], [0.0, 3.674, 5.833], [-1.591, 4.593, 11.652], [-1.591, 4.593, 13.604], [-0.0, 3.674, 14.243], [0.0, 3.674, 11.014], [3.182, 1.837, 1.291], [3.182, 1.837, 3.243], [4.773, 0.919, 3.881], [4.773, 0.919, 0.652], [3.182, 1.837, 6.471], [3.182, 1.837, 8.423], [4.773, 0.919, 9.062], [4.773, 0.919, 5.833], [3.182, 1.837, 11.652], [3.182, 1.837, 13.604], [4.773, 0.919, 14.243], [4.773, 0.919, 11.014], [1.591, 4.593, 1.291], [1.591, 4.593, 3.243], [3.182, 3.674, 3.881], [3.182, 3.674, 0.652], [1.591, 4.593, 6.471], [1.591, 4.593, 8.423], [3.182, 3.674, 9.062], [3.182, 3.674, 5.833], [1.591, 4.593, 11.652], [1.591, 4.593, 13.604], [3.182, 3.674, 14.243], [3.182, 3.674, 11.014], [-0.002, 1.839, 16.82], [-0.004, 1.877, 18.726], [1.586, 0.923, 19.372], [1.555, 0.938, 16.215], [0.0, 1.843, 21.922], [-0.0, 1.839, 23.865], [1.593, 0.923, 24.493], [1.625, 0.94, 21.323], [-1.59, 4.59, 16.821], [-1.56, 4.571, 18.781], [0.001, 3.669, 19.371], [0.002, 3.634, 16.209], [-1.582, 4.59, 21.921], [-1.586, 4.593, 23.871], [0.007, 3.675, 24.494], [0.037, 3.692, 21.268], [3.183, 1.837, 16.812], [3.184, 1.839, 18.755], [4.776, 0.92, 19.382], [4.809, 0.936, 16.206], [3.184, 1.836, 21.927], [3.182, 1.833, 23.824], [4.771, 0.915, 24.483], [4.74, 0.9, 21.343], [1.589, 4.593, 16.823], [1.558, 4.574, 18.776], [3.179, 3.674, 19.393], [3.179, 3.676, 16.184], [1.586, 4.591, 21.914], [1.585, 4.593, 23.813], [3.175, 3.673, 24.47], [3.148, 3.654, 21.353], [-0.002, 1.839, 27.058], [-0.004, 1.877, 28.964], [1.586, 0.923, 29.61], [1.555, 0.938, 26.453], [-1.59, 4.59, 27.059], [-1.56, 4.571, 29.019], [0.001, 3.669, 29.609], [0.002, 3.634, 26.447], [3.183, 1.837, 27.05], [3.184, 1.839, 28.993], [4.776, 0.92, 29.62], [4.809, 0.936, 26.444], [1.589, 4.593, 27.061], [1.558, 4.574, 29.014], [3.179, 3.674, 29.631], [3.179, 3.676, 26.422]]}, "superlattice_after_relaxing": {"cell_A": [[6.364, 0.0, 0.0], [-3.182, 5.511, 0.0], [0.0, 0.0, 30.899]], "symbols": ["Ga", "N", "Ga", "N", "Ga", "N", "Ga", "N", "Ga", "N", "Ga", "N", "Ga", "N", "Ga", "N", "Ga", "N", "Ga", "N", "Ga", "N", "Ga", "N", "Ga", "N", "Ga", "N", "Ga", "N", "Ga", "N", "Ga", "N", "Ga", "N", "Ga", "N", "Ga", "N", "Ga", "N", "Ga", "N", "Ga", "N", "Ga", "N", "Al", "N", "Ga", "N", "Ga", "N", "Ga", "N", "Ga", "N", "Al", "N", "Ga", "N", "Ga", "N", "Ga", "N", "Ga", "N", "Al", "N", "Ga", "N", "Ga", "N", "Ga", "N", "Al", "N", "Ga", "N", "Al", "N", "Ga", "N", "Ga", "N", "Al", "N", "Ga", "N", "Ga", "N", "Ga", "N", "Ga", "N"], "positions_A": [[-0.0, 1.845, 1.29], [-0.001, 1.84, 3.244], [1.59, 0.917, 3.878], [1.588, 0.92, 0.66], [-0.001, 1.836, 6.474], [-0.001, 1.836, 8.428], [1.591, 0.918, 9.063], [1.59, 0.917, 5.834], [-0.001, 1.836, 11.651], [-0.0, 1.836, 13.602], [1.585, 0.918, 14.254], [1.591, 0.918, 11.018], [-1.584, 4.589, 1.284], [-1.588, 4.591, 3.24], [-0.001, 3.674, 3.886], [-0.001, 3.671, 0.604], [-1.593, 4.592, 6.474], [-1.593, 4.592, 8.428], [-0.001, 3.674, 9.063], [-0.001, 3.674, 5.84], [-1.591, 4.593, 11.655], [-1.589, 4.594, 13.611], [-0.001, 3.669, 14.249], [-0.001, 3.674, 11.017], [3.181, 1.836, 1.293], [3.181, 1.836, 3.245], [4.773, 0.917, 3.878], [4.776, 0.92, 0.662], [3.181, 1.837, 6.471], [3.181, 1.837, 8.426], [4.771, 0.918, 9.064], [4.772, 0.917, 5.834], [3.181, 1.834, 11.659], [3.181, 1.833, 13.616], [4.777, 0.919, 14.252], [4.771, 0.918, 11.018], [1.583, 4.589, 1.284], [1.586, 4.591, 3.24], [3.181, 3.675, 3.875], [3.182, 3.675, 0.668], [1.591, 4.592, 6.474], [1.591, 4.592, 8.428], [3.181, 3.673, 9.066], [3.181, 3.674, 5.832], [1.589, 4.593, 11.655], [1.588, 4.593, 13.611], [3.182, 3.675, 14.24], [3.181, 3.673, 11.022], [-0.002, 1.839, 16.824], [-0.003, 1.878, 18.726], [1.587, 0.924, 19.373], [1.552, 0.936, 16.215], [0.001, 1.844, 21.922], [0.001, 1.841, 23.863], [1.595, 0.924, 24.492], [1.626, 0.941, 21.322], [-1.588, 4.59, 16.829], [-1.559, 4.571, 18.785], [0.003, 3.669, 19.373], [-0.001, 3.632, 16.205], [-1.581, 4.591, 21.921], [-1.584, 4.594, 23.869], [0.009, 3.676, 24.492], [0.038, 3.693, 21.267], [3.183, 1.836, 16.811], [3.184, 1.839, 18.753], [4.776, 0.92, 19.382], [4.811, 0.937, 16.211], [3.185, 1.837, 21.927], [3.183, 1.834, 23.821], [4.772, 0.916, 24.48], [4.74, 0.901, 21.341], [1.588, 4.591, 16.824], [1.557, 4.573, 18.776], [3.179, 3.674, 19.396], [3.182, 3.677, 16.188], [1.587, 4.592, 21.914], [1.587, 4.595, 23.809], [3.176, 3.674, 24.466], [3.149, 3.654, 21.352], [0.0, 1.841, 27.052], [-0.0, 1.88, 28.953], [1.583, 0.923, 29.608], [1.556, 0.94, 26.448], [-1.588, 4.592, 27.054], [-1.556, 4.574, 29.009], [-0.0, 3.668, 29.606], [0.004, 3.636, 26.442], [3.184, 1.838, 27.047], [3.183, 1.839, 28.991], [4.781, 0.923, 29.611], [4.81, 0.937, 26.44], [1.589, 4.593, 27.061], [1.556, 4.574, 29.013], [3.183, 3.677, 29.619], [3.18, 3.677, 26.418]]}, "run_times": ["r²SCAN+rVV10 relaxation of a strained layer in VASP, 2 runs (4 to 32 atoms): 84 to 1,285 s each on 16 vCPUs (AMD EPYC, Intel Xeon).", "r²SCAN and HSE06 levels of a strained layer in VASP, 2 runs (4 to 32 atoms): 319 to 2,444 s each on 16 vCPUs (AMD EPYC).", "r²SCAN levels of a strained layer, without and with spin–orbit coupling, in VASP, 2 runs (4 to 32 atoms): 88 to 875 s each on 16 vCPUs (AMD EPYC, Intel Xeon).", "r²SCAN relaxation of the superlattice in VASP, 2 runs (96 atoms): 987 to 1,198 s each on 60 vCPUs (Intel Xeon)."]}